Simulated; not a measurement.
{"formula": "GeTa2O6", "space_group": "Cc", "property": "point defect", "of": {"defect": "As on Ge's site"}, "method": {"name": "HSE06 supercell at one k-point, with the atoms held where r²SCAN left them after a search in PBEsol, and corrected for its size", "program": "VASP 6.6.1, with our DFT code for the band gap and the permittivities, and pydefect 0.10.1 for the correction"}, "notes": ["Charges from +1 to −1 were calculated, in a supercell of 72 atoms whose images lie 10.4 Å apart. There, at one mean-value k-point, away from Γ, VASP relaxed nine defect structures with PBEsol, and then, with r²SCAN, the best at each charge that the defect held. A relaxation stops, often at its first step in the second functional, once it is predicted to gain under 4 meV more in the first or 8 meV in the second, and that gain is counted. One that runs out of steps may have up to 50 meV left. The size correction (after Kumagai and Oba) uses a static permittivity of 20 to 45 by axis.", "Only the nearest neighbours are listed, so longer bonds may be left out.", "In such a compound of Ta, HSE06's gap may be too wide as well as too narrow, and the levels' depths err with it.", "The remaining notes are on the crystal's structure and ground state.", "The gap in r²SCAN is typically 20 to 30% too narrow, by our tests."], "caution": "Some of these results are doubtful; see the notes after them.", "values": {"host_band_gap_eV": 3.3, "stable_charges": null, "transition_levels": [{"charges": "+1/-1", "above_valence_band_eV": null, "below_conduction_band_eV": null}]}, "structure": {"cell": {"a": 16.9, "b": 4.856, "c": 5.547, "beta": 90.03}, "sites": [["Ge", "4a", 0, 0.1912, 0], ["Ta", "4a", 0.1637, 0.2474, 0.3718], ["Ta", "4a", 0.3268, 0.2544, 0.0341], ["O", "4a", 0.0618, 0.0775, 0.2991], ["O", "4a", 0.1348, 0.4578, 0.6354], ["O", "4a", 0.2103, 0.0627, 0.0495], ["O", "4a", 0.2738, 0.436, 0.3448], ["O", "4a", 0.3502, 0.044, 0.7607], ["O", "4a", 0.4235, 0.4244, 0.0804]], "relaxed_in": "r²SCAN", "starting_structure": "a guess, made by putting other elements into another crystal's structure, and relaxing or resizing it with learned potentials"}, "ground_state": {"method": "r²SCAN", "program": "our DFT code", "energy_above_hull_meV_per_atom": 18, "magnetic_order": "none"}, "notes_on_the_results": {"notes": ["VASP then ran HSE06 on three of the defect's structures and on the perfect cell, with the atoms held. Those are the states that were stable in r²SCAN or might become so, and the hybrid hasn't tested any other charge. The valence-band top is the perfect cell's highest level, moved by r²SCAN's step from its k-point to the true top, and the gap of 3.3 eV is HSE06's by our DFT code. These values leave out spin–orbit coupling, which narrows the ground state's gap by 0.05 eV.", "As the Fermi level rises through the gap, the defect's charge seems to go from +1 to −1. (+1/−1) isn't settled: at a charge of 0, the study in r²SCAN, with self-interaction taken out, traps its electron, and the hybrid binds it less than that study does, and by under 0.6 eV if at all, on a structure from that study. Whatever that state's energy, the charges +1 and −1 cross 3.07 eV above the valence-band top and 0.23 eV below the conduction-band bottom, so the donor level is at least that deep. The charge of −1 may not be stable at all, since the state at a charge of 0 may lie lower.", "Counting from the valence-band top, the study from r²SCAN's energies, in the same gap, has (+1/0) at 2.92 eV; (0/−1) at 2.98 eV. That study's energy at a charge of 0 isn't plain r²SCAN's, whose self-interaction tends to spread a carrier. The trapped electron's energy is taken from its orbital, as calculated in the same structure without that carrier.", "At a charge of +1, it has 3 O at 1.78 to 1.85 Å, where Ge had 3 O at 1.88 to 2.04 Å. At a charge of −1, it has 2 O at 1.84 to 1.89 Å, where Ge had 3 O at 1.88 to 2.04 Å (of which 1 O is now 2.46 Å away), and lies 0.7 Å off the site.", "With self-interaction taken out, the study in r²SCAN traps an electron 0.38 eV from the conduction-band bottom, at a charge of 0. Methods can differ by half an eV or more on such a carrier, even on one structure.", "These further numbers aren't settled. A state at a charge of 0 isn't counted, since a carrier is bound less than in r²SCAN with its self-interaction taken out. If it is counted, then by HSE06's own states, at +1, 0 and −1, the metastable (+1/0) lies 0.17 eV below the conduction-band bottom. The energy of so spread an electron depends on the cell. At its one k-point, the perfect crystal's lowest empty level lies 0.01 eV above the conduction-band bottom, and the electron gains up to 0.14 eV by exchange with itself."], "on_the_method": {"known_error": "Twenty donors' levels were 0.13 eV from measured ones on average, but the eight deeper than 0.1 eV were 0.3 off and the worst 1.2."}}, "run_times": {"this_property": ["Our DFT code, r²SCAN single point (18 atoms, 36 k-points): 17 s on 4 vCPUs (Intel Xeon).", "Our DFT code, HSE06 single point with band energies (18 atoms, 36 k-points, bands at 3 k-points): 93 s on 16 vCPUs (Intel Xeon).", "Our DFT code, r²SCAN single point with band energies (18 atoms, 100 k-points, bands at 4 k-points): 64 s on 4 vCPUs (Intel Xeon).", "Our DFT code, r²SCAN DFPT Γ-point phonons, permittivity and Born charges with their ground state (18 atoms, 72 k-points, further k-points of its own for the field's response): 71 s on 16 vCPUs (AMD EPYC).", "pydefect, finite-size charge corrections, 17 runs: 2 to 3 s each on 4 vCPUs, summing to 41 s.", "Its runs, timed or not, include those on the perfect crystal, and the semilocal search for the defect's structures."]}}